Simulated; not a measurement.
{"material": "amorphous Ge₄₂Sb₂₄Se₂₃Te₁₁", "nominal_atomic_percent": {"Ge": 42.0, "Sb": 24.0, "Se": 23.0, "Te": 11.0}, "how_its_cells_were_made": "A learned potential (a NEP) cooled 6 melts of about 100 atoms (starting temperature 1200 K) at 0.7 K/ps, under 0.3 GPa, and another, PET-MAD, annealed them. VASP, in r²SCAN+rVV10 without spin, then relaxed each glass's atoms and volume at 0 K. The melts were cooled under a load, which was chosen to bring six trial glasses near their measured densities. So fast a quench leaves more disorder than a real glass has, and the composition may really crystallise or unmix.", "cell": "Number 5 of 6. One cell's values scatter about the glass's.", "atoms_in_the_cell": {"Ge": 42, "Sb": 24, "Se": 23, "Te": 11}, "structure": {"method": "A learned potential's quench, last relaxed in r²SCAN+rVV10 by our DFT code.", "cubic_cell_side_angstrom": 14.168, "positions_angstrom": {"Ge": [[7.45, 13.48, 8.76], [10.95, 14.16, 1.29], [8.33, 2.84, 0.03], [2.5, 12.72, 6.16], [8.84, 3.06, 10.64], [1.37, 3.41, 12.69], [5.85, 13.34, 5.46], [11.73, 5.18, 12.23], [0.11, 13.91, 8.03], [13.77, 0.34, 13.7], [13.3, 1.76, 6.91], [9.3, 7.42, 0.62], [6.75, 5.64, 2.41], [13.98, 5.29, 5.62], [7.53, 5.34, 7.73], [5.23, 7.53, 5.94], [12.24, 2.75, 3.35], [8.1, 6.42, 12.87], [5.58, 5.56, 4.55], [3.27, 4.85, 3.99], [13.6, 4.85, 9.24], [7.41, 14.16, 3.77], [1.1, 6.37, 10.2], [10.62, 10.04, 2.49], [9.08, 13.3, 12.03], [3.17, 6.53, 7.08], [9.41, 4.36, 12.62], [11.5, 6.0, 8.7], [5.84, 10.9, 6.3], [11.85, 6.42, 6.27], [0.54, 3.75, 7.39], [5.14, 5.04, 0.57], [3.65, 12.11, 9.7], [7.46, 8.04, 2.04], [9.82, 0.26, 8.59], [12.26, 8.28, 3.05], [3.68, 0.98, 0.35], [8.05, 3.49, 2.35], [13.81, 11.81, 2.18], [7.89, 11.03, 8.28], [9.85, 3.15, 4.0], [9.64, 4.36, 8.67]], "Sb": [[9.66, 5.73, 4.88], [5.37, 6.83, 12.81], [7.52, 11.98, 2.15], [1.24, 10.87, 10.55], [6.19, 2.52, 10.52], [0.09, 8.05, 11.97], [13.63, 10.29, 0.03], [5.57, 8.11, 9.76], [7.83, 10.42, 12.84], [5.77, 2.7, 13.46], [5.74, 9.17, 0.27], [11.22, 12.25, 7.9], [4.62, 11.74, 2.21], [10.95, 6.03, 2.25], [2.63, 8.75, 13.72], [10.38, 9.71, 14.01], [11.37, 7.52, 10.88], [3.2, 3.79, 7.64], [1.97, 11.48, 13.26], [7.37, 8.07, 7.41], [0.62, 8.23, 1.91], [3.66, 13.91, 4.03], [8.33, 8.23, 10.92], [8.36, 9.8, 3.95]], "Se": [[13.79, 4.58, 3.38], [6.27, 1.94, 2.89], [1.77, 6.69, 5.02], [2.82, 2.85, 5.12], [0.18, 12.19, 6.35], [11.87, 12.84, 13.54], [5.44, 10.58, 10.52], [10.35, 1.11, 10.82], [4.8, 9.41, 4.55], [9.47, 0.8, 4.61], [6.46, 3.91, 6.06], [8.7, 0.49, 0.08], [13.28, 0.98, 4.64], [1.83, 7.91, 8.52], [4.83, 13.02, 14.09], [5.93, 0.59, 7.43], [6.44, 5.17, 9.85], [3.59, 10.92, 7.43], [9.18, 11.86, 6.27], [9.99, 11.25, 9.92], [11.69, 12.04, 3.34], [6.82, 13.95, 11.04], [0.66, 13.92, 1.75]], "Te": [[12.34, 2.47, 0.74], [2.96, 4.74, 10.92], [13.25, 3.07, 11.09], [13.53, 13.02, 10.35], [2.61, 0.44, 8.06], [10.67, 2.4, 7.21], [2.69, 4.71, 1.46], [1.37, 10.46, 3.54], [12.12, 8.88, 5.62], [2.49, 0.98, 12.11], [13.44, 6.08, 14.01]]}}, "density": {"method": "The volume that VASP's r²SCAN+rVV10 gave after the learned potential's quench.", "known_error": "It was about 4% under the measured density in 32 chalcogenide glasses and films.", "g_per_cm3": 5.37}, "thermal_conductivity": {"method": "Calculated by the harmonic theory of Allen and Feldman, in r²SCAN+rVV10 without spin, by our plane-wave PAW DFT code. That relaxed the cell's atoms again at its volume, to 0.003 eV/Å, and found its force constants by perturbation theory, at 300 eV and Γ. They were interpolated to 4×4×4 wavevectors. The long-ranged forces of the Born charges are left out in this cell, and the levels there are smeared by 0.05 eV. A mode's diffusivity sums its couplings to the others by the heat flux, and we gave that sum's delta function a Gaussian's standard deviation of 0.39 meV, which is four spacings of the lower half of the modes. The modes have Bose–Einstein statistics, and the structure is frozen at every temperature. Anharmonicity, the long free paths of sound waves, any electrons' heat and a film's interfaces are left out.", "known_error": "It usually reads low, and it failed its check on changes. For about 35 chalcogenide glasses and films at room temperature, it gave a median of about 0.75 of the measured value, and 0.6 to 1.15 for eight in ten. Most bulk selenides read about 0.7, as did Ge₂Sb₂Te₅, the best-measured film, while one laboratory's films and two Te-rich glasses mostly read high. It followed the changes among bulk Ge–Ga–Se glasses, but among like tellurides it did worse than assuming none. Other temperatures are unchecked, and many such glasses soften or crystallise below 600 K.", "at_300_k_w_per_m_k": 0.169, "along_x_y_and_z_at_300_k_w_per_m_k": [0.177, 0.155, 0.174], "by_temperature_w_per_m_k": {"100 K": 0.154, "150 K": 0.162, "200 K": 0.166, "250 K": 0.168, "300 K": 0.169, "400 K": 0.17, "500 K": 0.17, "600 K": 0.17}, "notes_on_the_results": {"cautions": ["Its response to a field was very uneven, or off by over 10% by the program's estimate, so it was run again without the field."]}}, "run_times": ["r²SCAN+rVV10 relaxation, perturbation theory with a field and Allen–Feldman sums in our DFT code (100 atoms): 982 s on 16 vCPUs (AMD EPYC).", "r²SCAN+rVV10 relaxation, perturbation theory and Allen–Feldman sums in our DFT code (100 atoms): 853 s on 16 vCPUs (AMD EPYC)."]}